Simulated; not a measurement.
{"formula": "C22H14N4O4", "space_group": "P-1", "property": "electric field gradients and quadrupole couplings", "method": {"name": "r²SCAN+rVV10", "program": "dft", "known_error": "In our tests on 74 crystals, 83 quadrupole couplings of various elements lay typically 10% from the measured ones, and within 25% four times in five, though small ones can be far off."}, "notes": ["The gradients are for atoms at rest. Vzz is the tensor's principal value of largest size. A coupling is the size of eQVzz/h, for the isotope's tabulated quadrupole moment Q (Stone, IAEA, INDC(NDS)-0833, 2021). A site's number counts its element's sites in the structure's order.", "Our tests had no ²H, and no ¹⁴N in a molecule. Where water or a CH₃, NH₃ or NH₄ group turns, a measured coupling is an average, and can be far smaller."], "caution": "Some of these results are doubtful; see the notes after them.", "values": {"sites": {"C1": {"Vzz_1e21_V_per_m2": 2.02, "asymmetry": 0.94}, "C2": {"Vzz_1e21_V_per_m2": 3.2, "asymmetry": 0.68}, "C3": {"Vzz_1e21_V_per_m2": -2.41, "asymmetry": 0.16}, "C4": {"Vzz_1e21_V_per_m2": 1.64, "asymmetry": 0.6}, "C5": {"Vzz_1e21_V_per_m2": 2.94, "asymmetry": 0.24}, "C6": {"Vzz_1e21_V_per_m2": -2.0, "asymmetry": 0.12}, "C7": {"Vzz_1e21_V_per_m2": 2.82, "asymmetry": 0.24}, "C8": {"Vzz_1e21_V_per_m2": -1.2, "asymmetry": 0.43}, "C9": {"Vzz_1e21_V_per_m2": 3.5, "asymmetry": 0.27}, "C10": {"Vzz_1e21_V_per_m2": 3.12, "asymmetry": 0.17}, "C11": {"Vzz_1e21_V_per_m2": 2.67, "asymmetry": 0.71}, "H1": {"Vzz_1e21_V_per_m2": 2.87, "asymmetry": 0.09, "isotope": "2H", "quadrupole_coupling_size_MHz": 0.199, "highest_NQR_line_MHz": 0.153}, "H2": {"Vzz_1e21_V_per_m2": 2.82, "asymmetry": 0.07, "isotope": "2H", "quadrupole_coupling_size_MHz": 0.195, "highest_NQR_line_MHz": 0.149}, "H3": {"Vzz_1e21_V_per_m2": 3.55, "asymmetry": 0.15, "isotope": "2H", "quadrupole_coupling_size_MHz": 0.245, "highest_NQR_line_MHz": 0.193}, "H4": {"Vzz_1e21_V_per_m2": 3.63, "asymmetry": 0.15, "isotope": "2H", "quadrupole_coupling_size_MHz": 0.251, "highest_NQR_line_MHz": 0.197}, "H5": {"Vzz_1e21_V_per_m2": 2.87, "asymmetry": 0.07, "isotope": "2H", "quadrupole_coupling_size_MHz": 0.198, "highest_NQR_line_MHz": 0.152}, "H6": {"Vzz_1e21_V_per_m2": 2.86, "asymmetry": 0.04, "isotope": "2H", "quadrupole_coupling_size_MHz": 0.197, "highest_NQR_line_MHz": 0.15}, "H7": {"Vzz_1e21_V_per_m2": 2.88, "asymmetry": 0.04, "isotope": "2H", "quadrupole_coupling_size_MHz": 0.199, "highest_NQR_line_MHz": 0.151}, "O1": {"Vzz_1e21_V_per_m2": -21.0, "asymmetry": 0.86, "isotope": "17O", "quadrupole_coupling_size_MHz": 13.0, "highest_NQR_line_MHz": 3.52}, "O2": {"Vzz_1e21_V_per_m2": -20.6, "asymmetry": 0.94, "isotope": "17O", "quadrupole_coupling_size_MHz": 12.8, "highest_NQR_line_MHz": 3.41}, "N1": {"Vzz_1e21_V_per_m2": -6.93, "asymmetry": 0.26, "Vzz_axis": "at 87° to the line to its nearest atom, an H", "isotope": "14N", "quadrupole_coupling_size_MHz": 3.43, "highest_NQR_line_MHz": 2.79}, "N2": {"Vzz_1e21_V_per_m2": -2.2, "asymmetry": 0.75, "Vzz_axis": "at 60° to its shortest bond (to O)", "isotope": "14N", "quadrupole_coupling_size_MHz": 1.09, "highest_NQR_line_MHz": 1.02}}}, "structure": {"cell": {"a": 4.301, "b": 6.616, "c": 16.579, "alpha": 101.43, "beta": 90.5, "gamma": 105.57}, "sites": [["C", "2i", 0.0239, 0.3335, 0.4351], ["C", "2i", 0.0298, 0.9362, 0.162], ["C", "2i", 0.056, 0.1708, 0.3692], ["C", "2i", 0.0842, 0.809, 0.0872], ["C", "2i", 0.0973, 0.4991, 0.5804], ["C", "2i", 0.0973, 0.0362, 0.312], ["C", "2i", 0.1202, 0.3354, 0.5166], ["C", "2i", 0.1406, 0.9002, 0.2387], ["C", "2i", 0.232, 0.6497, 0.0873], ["C", "2i", 0.2858, 0.7362, 0.2376], ["C", "2i", 0.3287, 0.6114, 0.1625], ["H", "2i", 0.0002, 0.8363, 0.0295], ["H", "2i", 0.1756, 0.5008, 0.6428], ["H", "2i", 0.1721, 0.827, 0.7841], ["H", "2i", 0.2223, 0.8897, 0.8888], ["H", "2i", 0.2161, 0.208, 0.529], ["H", "2i", 0.2757, 0.5541, 0.03], ["H", "2i", 0.3669, 0.7055, 0.2947], ["O", "2i", 0.4357, 0.5887, 0.7718], ["O", "2i", 0.4882, 0.667, 0.9059], ["N", "2i", 0.1204, 0.9121, 0.8375], ["N", "2i", 0.4766, 0.4436, 0.1617]], "relaxed_in": "r²SCAN+rVV10", "starting_structure": "a measured one from the Crystallography Open Database"}, "ground_state": {"method": "r²SCAN+rVV10", "program": "dft", "energy_above_hull_meV_per_atom": 414, "magnetic_order": "none"}, "notes_on_the_results": {"notes": ["By Löwdin's projections, N1's p orbital along the axis of Vzz holds 1.63 electrons, and the two across it 1.29 each on average; N2's p orbital along the axis of Vzz holds 1.13 electrons, and the two across it 1.07 each on average. These counts move charge from anions to cations, so they compare only between sites with like neighbours, and to about 0.03 electron. In our tests such counts followed large changes of a gradient, but not always those of about 10%.", "Where the asymmetry is near 1, Vzz's sign and axis say little.", "The remaining notes are on the crystal's structure and ground state.", "In our tests on crystals of molecules, so narrow a gap in r²SCAN+rVV10 was typically 25 to 40% narrower than HSE06's, which may itself be too narrow."]}, "run_times": {"this_property": ["r²SCAN+rVV10 single point with electric field gradients (44 atoms, 108 k-points): 23 s on 16 vCPUs (AMD EPYC).", "r²SCAN+rVV10 single point (44 atoms, 108 k-points): 31 s on 16 vCPUs (AMD EPYC).", "Together these used 14 vCPU-minutes."]}}